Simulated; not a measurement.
{"formula": "La2RhPt3Al4", "space_group": "P-4m2", "property": "Bader charges", "method": {"name": "r²SCAN, with Bader's analysis of the density", "program": "our DFT code", "known_error": "In our tests on over 100 crystals, our DFT code's and VASP's mean charges of an element differed by 0.01 e in the median, and by about 0.3 e at most, in perchlorates, where our DFT code's match a calculation with all the electrons."}, "notes": ["Sites are numbered by element in the order of the structure's list, and are given only where an element's atoms differ by 0.05 e or more.", "A Bader charge is not an oxidation state: in a salt it's usually smaller, and in an alloy it also counts how the atoms share the space.", "Our own script averages the atoms' charges, and gives any maximum of the density on a bond between two like atoms of a non-metal or metalloid to those atoms.", "Electrons between the atoms, as in an electride, count as an atom's unless the density has a maximum there.", "The values leave out spin–orbit coupling."], "structure": {"cell": {"a": 4.31, "c": 10.357}, "sites": [["La", "2g", 0, 0.5, 0.2482], ["Rh", "1a", 0, 0, 0], ["Pt", "1b", 0.5, 0.5, 0], ["Pt", "2g", 0, 0.5, 0.6332], ["Al", "1c", 0.5, 0.5, 0.5], ["Al", "1d", 0, 0, 0.5], ["Al", "2g", 0, 0.5, 0.8777]], "relaxed_in": "r²SCAN", "starting_structure": "a calculated one from the Alexandria database"}, "values": {"mean_charges_e": {"La": 1.61, "Rh": -1.6, "Pt": -2.91, "Al": 1.78}, "charges_of_unlike_sites_e": {"Pt1": -2.25, "Pt2": -3.24}, "mean_basin_volumes_Å3": {"La": 21.0, "Rh": 24.1, "Pt": 32.1, "Al": 7.5}}, "ground_state": {"method": "r²SCAN", "program": "our DFT code", "energy_above_hull_meV_per_atom": 25, "magnetic_order": "none"}, "run_times": {"this_property": ["Our DFT code, r²SCAN single point with Bader charges (10 atoms, 486 k-points): 46 s on 4 vCPUs (AMD EPYC)."]}}